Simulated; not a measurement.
{"formula": "Sr2BrCl3", "space_group": "Amm2", "property": "refractive index and optical absorption", "method": {"name": "r²SCAN+rVV10 by independent particles, moved to HSE06's gap, without excitons, local fields, phonons or spin–orbit coupling", "program": "dft", "known_error": "In our tests on 54 crystals with direct gaps over 1.2 eV, it missed the refractive index measured below the gap by 3% on average, while Abbe numbers were about a quarter too high, and absorption near the edge was often only half the measured."}, "notes": ["The onsets rest on HSE06's gap, which is too narrow in such halides, and leave out excitons, which lower a real edge and so take back part of that error. In our tests on five, that gap lay from 1.5 eV under the measured edge of absorption to 0.3 above it.", "The remaining notes are on the crystal's structure and ground state.", "The gap of a halide in r²SCAN+rVV10 is typically 25 to 35% too narrow, by our tests."], "structure": {"cell": {"a": 4.507, "b": 9.364, "c": 9.741}, "sites": [["Sr", "2a", 0, 0, 0], ["Sr", "2b", 0.5, 0, 0.4812], ["Br", "2a", 0, 0, 0.6898], ["Cl", "2a", 0, 0, 0.2958], ["Cl", "4e", 0.5, 0.1941, 0.9983]], "relaxed_in": "r²SCAN+rVV10", "starting_structure": "a calculated one from the Alexandria database"}, "values": {"refractive_index_at_long_wavelengths": 1.63, "electronic_permittivity": 2.67, "refractive_index_at_589_nm": 1.65, "refractive_index_at_589_nm_by_polarisation": {"along a": 1.67, "along b": 1.64, "along c": 1.66}, "birefringence_at_long_wavelengths": 0.033, "birefringence_at_589_nm": 0.035, "abbe_number": 43, "onset_of_direct_absorption_at_1_per_μm_eV": 6.51, "onset_above_band_gap_eV": 0.39, "onset_of_direct_absorption_at_10_per_μm_eV": 7.2, "direct_absorption_at_589_nm_per_μm": 0, "efficiency_of_an_ideal_solar_cell_0.5_μm_thick_by_direct_absorption_percent": 0.0}, "ground_state": {"method": "r²SCAN+rVV10", "program": "dft", "energy_above_hull_meV_per_atom": 94, "magnetic_order": "none"}, "notes_on_the_results": {"notes": ["Every transition is moved up by 0.70 eV, which makes the least direct gap 6.12 eV, as in HSE06. That is also its band gap.", "The transition across r²SCAN+rVV10's least direct gap, at Γ, is weak: its Kane energy 2|p|²/m is 0.79 eV, as a mean over polarisations (0.00 along a, 2.4 along b and 0.00 along c). The first transition at that point whose mean Kane energy is 1 eV or more lies 0.41 eV higher.", "Direct absorption that is under 1 per μm, but can still matter in a thick piece, begins at the least direct gap of 6.12 eV.", "Some polarisation reaches 1 per μm at 6.19 eV, and at 6.56 eV all of them do, a spread of 0.37 eV. By axis, it is first reached at 6.53 eV along a, 6.19 eV along b and 6.56 eV along c.", "Up to 13 eV, the mean ε₂, smoothed by 0.1 eV, has a peak of 4.5 at 8.7 eV."]}, "run_times": {"this_property": ["HSE06 single point with band energies (6 atoms, 36 k-points, bands at 4 k-points): 9 s on 16 vCPUs (Intel Xeon).", "r²SCAN+rVV10 single point with independent-particle optics (6 atoms, 72 k-points, 36-point k-mesh for the optics, 70 bands, k·p interpolation between the k-points): 35 s on 4 vCPUs (Intel Xeon).", "r²SCAN+rVV10 single point with independent-particle optics (6 atoms, 72 k-points, 1 k-point for the optics, 30 empty bands): 22 s on 4 vCPUs (Intel Xeon).", "Together these used 6.2 vCPU-minutes."]}}